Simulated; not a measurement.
{"formula": "BiNiTe", "space_group": "Pmn2_1", "property": "relaxed structure and formation energy", "method": {"name": "r²SCAN", "program": "dft", "known_error": "On compounds other than oxides and halides in our tests, it missed measured formation enthalpies by 0.06 eV per atom and volumes by 1.6% on average. Its competing phases and elements may have used one too. Put on one zero, their energies agreed within 0.13 meV per atom in nine of ten, but about one magnetic run in fifty ended in another state."}, "notes": ["A learned potential took the relaxation's first steps, and DFT finished it. No distortion of lower symmetry was looked for, except any that an order of spins or orbitals brings, so the crystal may be unstable against one.", "The values with spin–orbit coupling rest on a further run, with no atom moved. All the others leave it out. In our tests on four compounds of Pb, formation energies lay 0.12 eV per atom below measured enthalpies on average without the coupling, and 0.03 below with it.", "The hull is built from a list of measured and predicted phases of these elements, in the same method. Most of those were relaxed by a learned potential and then loosely by DFT, which in a few left the potential's cell as it was.", "In our tests the cohesive energies of 22 transition metals missed by 0.4 eV per atom on average, and a compound carries its elements' errors in proportion.", "Without spin–orbit coupling, which lowers free atoms of Tl, Pb, Bi and Po, the cohesive energy is too high.", "The states at the Fermi level are averaged over about 0.1 eV."], "structure": {"cell": {"a": 4.006, "b": 5.421, "c": 6.447}, "sites": [["Bi", "2a", 0, 0.0197, 0], ["Ni", "2a", 0, 0.2691, 0.3599], ["Te", "2a", 0, 0.4711, 0.7211]], "relaxed_in": "r²SCAN", "before_relaxation": {"source": "a calculated one from the Open Quantum Materials Database", "space_group": "Pmn2_1", "cell": {"a": 4.013, "b": 5.464, "c": 6.457}, "sites": [["Bi", "2a", 0, 0.019, 0], ["Ni", "2a", 0, 0.2727, 0.3591], ["Te", "2a", 0, 0.4717, 0.7198]]}}, "values": {"formation_energy_eV_per_atom": -0.157, "energy_above_hull_meV_per_atom": 0, "cohesive_energy_eV_per_atom": 3.23, "band_gap_eV": 0.0, "states_at_fermi_level_per_eV_per_atom": 0.61, "unenhanced_sommerfeld_coefficient_mJ_per_K2_per_mol_of_atoms": 1.43, "density_g_per_cm3": 9.38, "volume_Å3_per_atom": 23.33, "magnetic_order": "none", "formation_energy_with_spin_orbit_eV_per_atom": -0.127, "band_gap_with_spin_orbit_eV": 0.0, "states_at_fermi_level_with_spin_orbit_per_eV_per_atom": 0.6, "dimensions_of_bonding": 3, "is_polar": true, "nearest_neighbours_Å": {"Ni–Te": 2.57, "Bi–Ni": 2.69}, "neighbours": {"Bi": "3 Ni (1 at 2.69 and 2 at 2.70 Å) and 1 Te at 3.04 Å [1 more Te at 3.48 Å]", "Ni": "3 Te (1 at 2.57 and 2 at 2.61 Å) and 3 Bi (1 at 2.69 and 2 at 2.70 Å)", "Te": "3 Ni (1 at 2.57 and 2 at 2.61 Å) and 1 Bi at 3.04 Å [TeNi₃Bi tetrahedron, angles 100 to 123°]"}, "shortest_distances_of_other_pairs_Å": {"Bi–Bi": 3.8}, "lowest_mixture_of_other_formulas": [{"formula": "Bi4Te3", "space_group": "R-3m", "share_of_atoms": 0.389, "formation_energy_eV_per_atom": -0.198, "structure_is_from": "the Materials Project"}, {"formula": "Ni", "share_of_atoms": 0.333}, {"formula": "Bi2Te3", "space_group": "R-3m", "share_of_atoms": 0.278, "formation_energy_eV_per_atom": -0.271, "structure_is_from": "the Materials Project"}], "energy_above_that_mixture_meV_per_atom": -5}, "notes_on_the_results": {"notes": ["Through its 3 Te, Ni shares corners with 6 Ni (Ni–Te–Ni 100 to 123°). That count leaves out Bi.", "The formation energy is relative to rhombohedral Bi, ferromagnetic fcc Ni and trigonal Te.", "An estimate puts this formula's other structure higher. It rests on a stored DFT result in the DFT code's r²SCAN+rVV10, shifted by a fit to the scale of the DFT code's r²SCAN. Only the shift depends on a structure that a learned potential relaxed. The nearest is in space group P2_13, and is estimated to lie about 15 meV per atom higher.", "The relaxed crystal is itself among the listed phases, one from OQMD.", "No lower state came from starting with parallel or opposed spins."]}, "run_times": {"relaxation_and_ground_state": ["The learned potential PET-OMat, first guess at the structure, which DFT may not use (6 atoms): 14 s on 4 vCPUs (AMD EPYC).", "r²SCAN single point, 11 runs: from 12 s (6 atoms, 240 k-points, light settings) to 32 s (12 atoms, 126 k-points, spin-polarised, light settings) on 4 vCPUs (AMD EPYC), summing to 4.0 min.", "r²SCAN single point, 2 runs (12 atoms, spin-polarised, light settings): 15 s (147 k-points) and 15 s (120 k-points) on 16 vCPUs (AMD EPYC).", "r²SCAN relaxation (6 atoms, 280 k-points, 6 steps): 29 s on 4 vCPUs (AMD EPYC).", "r²SCAN relaxation (6 atoms, 630 k-points, 5 steps): 17 s on 16 vCPUs (AMD EPYC).", "r²SCAN single point with band energies (6 atoms, 320 k-points, bands at 272 k-points): 14 s on 16 vCPUs (AMD EPYC).", "r²SCAN single point with density of states (6 atoms, 180 k-points, 1,440-point k-mesh for the density of states): 21 s on 4 vCPUs (AMD EPYC).", "r²SCAN+SOC single point with density of states (6 atoms, 180 k-points, 1,440-point k-mesh for the density of states): 40 s on 16 vCPUs (AMD EPYC).", "Together these used 47 vCPU-minutes."]}}